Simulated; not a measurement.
{"formula": "NiGaBO4", "space_group": "Cmcm", "property": "orbital make-up of the electronic states", "method": {"name": "r²SCAN+U (U = 2.4 eV on Ni), with Löwdin's projections of the states", "program": "our DFT code", "known_error": "In our tests on eleven compounds of Cr to Ni, VASP's U, which acts on other orbitals than our DFT code's, gave the d states 1 to 9 points more of the valence edge, in one made the lowest empty state another band's, and moved the d states' centre up by up to 0.4 eV and the anion's p down by up to 0.6 in the five where those were compared, while another choice of orbitals often changes a share by 10 to 60% of itself."}, "notes": ["Our DFT code projects the states on free atoms' orbitals, made orthogonal by Löwdin's method, and our own script averages over energy, so counts and shares are approximate.", "A shell's centre is the mean energy of the middle 80% of its filled states, over all its element's atoms, and its marks are the means around their 10% and 90% points. Its count includes its share of the bonds, so a formally empty shell has one too.", "What a shell has below the lowest energy that is counted, as in the 2s bands of N, O and F, is left out, so its count can be short.", "Energies are from the valence-band top, and states are counted down to −12 eV, or −17 for Ga 4s. A shell may have gaps between its marks, so its centre is a mean and needn't be a level. Weight in a distant band can pull a mark far out, and the centre too.", "The U lowers the filled states of the shell that it acts on and raises the empty ones, so these figures depend on its size.", "The shares of the highest filled and the lowest empty state are means over any states that are degenerate with them. Those within 0.3 eV can differ, since a flatter band nearby can outweigh that state.", "The rest of the states lies in shells that aren't named, such as most elements' outer s, or in no orbital, as between the atoms. At the lowest empty state it is so large that the named shells are a poor description. Most metals' empty p shells aren't projected on, so their neighbours' counts and shares take in part of that weight.", "The remaining notes are on the crystal's structure and ground state.", "In our tests on oxides of divalent Mn or Ni, the gap in r²SCAN with a U was mostly too narrow, by up to 1.8 eV.", "r²SCAN+U can choose the wrong magnetic order, or give one to a crystal that really has none."], "structure": {"cell": {"a": 5.4, "b": 8.215, "c": 5.637}, "sites": [["Ni", "4a", 0, 0, 0], ["Ga", "4c", 0, 0.3483, 0.25], ["B", "4c", 0, 0.6498, 0.25], ["O", "8f", 0, 0.2486, 0.5403], ["O", "8g", 0.219, 0.529, 0.25]], "relaxed_in": "r²SCAN+U (U = 2.4 eV on Ni)", "starting_structure": "a calculated one from the Alexandria database"}, "values": {"filled_shells": {"Ni 3d": {"electrons_per_atom": 8.2, "centre_eV": -2.68, "lower_mark_eV": -5.4, "upper_mark_eV": -1.0}, "Ga 4s": {"electrons_per_atom": 0.5, "centre_eV": -6.47, "lower_mark_eV": -8.3, "upper_mark_eV": -3.8}, "Ga 4p": {"electrons_per_atom": 0.7, "centre_eV": -4.59, "lower_mark_eV": -7.1, "upper_mark_eV": -2.0}, "B 2p": {"electrons_per_atom": 1.0, "centre_eV": -5.7, "lower_mark_eV": -7.2, "upper_mark_eV": -3.2}, "O 2p": {"electrons_per_atom": 5.0, "centre_eV": -3.64, "lower_mark_eV": -7.1, "upper_mark_eV": -0.9}}, "shares_within_0.3_eV_of_the_valence_band_top_percent": {"O 2p": 82, "Ni 3d": 17, "the rest": 1}, "shares_within_0.3_eV_of_the_conduction_band_bottom_percent": {"Ga 4s": 41, "O 2p": 10, "Ga 4p": 5, "Ni 3d": 3, "B 2p": 2, "the rest": 39}, "shares_of_the_highest_filled_state_percent": {"O 2p": 83, "Ni 3d": 15, "the rest": 1}, "shares_of_the_lowest_empty_state_percent": {"Ga 4s": 43, "O 2p": 8, "Ga 4p": 3, "B 2p": 2, "Ni 3d": 1, "the rest": 44}}, "ground_state": {"method": "r²SCAN+U", "program": "our DFT code", "energy_above_hull_meV_per_atom": 93, "magnetic_order": "antiferromagnetic"}, "run_times": {"this_property": ["Our DFT code, r²SCAN+U single point with density of states (28 atoms, 75 k-points, 720-point k-mesh for the density of states, spin-polarised): 65 s on 16 vCPUs (AMD EPYC)."]}}